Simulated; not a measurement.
{"material": "amorphous SiO₂/largely crystalline HfO₂ with an oxide layer of 75% P and 25% Y", "family": "dipole layers between amorphous silica and largely crystalline hafnia", "design": {"dopant": "P", "codopant": "Y", "share": 25}, "added_cations_1e14_per_cm2": {"P": 5.44, "Y": 1.81}, "method": "Learned potentials made this structure. NEP89 quenched the two films, and PET-MAD relaxed them, and then, with every mass set to 25 u, melted the middle of the stack at 5000 K, held it at 3200 K for 4.5 ps, cooled it to 1400 K in 9 ps and then to 100 K, and relaxed it. r²SCAN at 500 eV (PAW, Γ point, dipole correction) then relaxed it for up to 12 steps, towards 0.12 eV/Å. Atoms tagged 0 stayed where the potentials put them, and those tagged 2 moved as one body. The undoped stacks' and crystalline oxides' values were calculated beforehand in the DFT code, with the same PAW files. A threshold shift is the vacuum step of a blank, which is the same stack with a layer of HfO₂, less this stack's. Each film's order is measured by the strongest Bragg peak of its outermost 12 cations, which is 1 in a perfect crystal. With only that many atoms, even a glass has a sizeable peak by chance. They are mostly atoms that are held during the melt, so either film can be less ordered nearer the layer. A cell counts only if a chain of bonds to oxygen joins the silica to the hafnia. By our own rule, a bond is within 1.25 times the sum of two covalent radii, or 3.1 Å for Ag, Cd, Hg, Tl, Pb, Bi and Po. This test wasn't applied to the blank's cells, or to those of the check against measurements. In trials with P alone, no chain of bonds joined the silica to the hafnia in 3 of 16 cells. The shift of such a cell is that of two separate faces with the oxide between them, and not of a bonded gate stack.", "check_against_measurements": "This method missed its check: for six elements, differences between mean shifts were 0.32 V off, where 0.25 was allowed and predicting no change gives 0.44. That supports a large change's direction, and not its size. The other quantities are unchecked. No measured shift was compared for P. Measured with Y alone, in other stacks: −0.14 V for 0.1 nm of its oxide, and −0.22 V for 0.7 nm (Zheng et al., IEEE Transactions on Electron Devices, 2022).", "limits": "There is no silicon channel, gate metal or fixed charge, and the layer was put at the interface by hand. The potentials have no explicit long-range electrostatics. PET-MAD's energies favour large dipoles more than r²SCAN's do, so it probably exaggerates differences between layers. The slab's free faces can set its gap. The melt's height is fixed by an assumed volume for each oxide, which the added thickness mostly repeats.", "zero_of_the_shifts": "The blank only adds HfO₂ to HfO₂, which should shift nothing, yet its vacuum step lies 0.26 ± 0.05 V from that of the stack with no layer, for an unknown cause. So the zero of these shifts is unsure by about that much, and those from the blank were mostly more negative than the measured ones.", "threshold_shift_of_all_cells_V": {"mean": -0.42, "standard_error": 0.111, "cells": 114, "mean_from_the_stack_with_no_layer": -0.139}, "r2SCAN": {"vacuum_step_hafnia_less_silica_eV": -1.12, "slab_gap_eV": 4.323, "highest_filled_state_shares": {"O": 0.95, "Si": 0.0, "Hf": 0.05, "P": 0.0, "Y": 0.0}, "lowest_empty_state_shares": {"O": 0.37, "Si": 0.0, "Hf": 0.62, "P": 0.01, "Y": 0.0}, "threshold_shift_V": 0.122, "largest_force_left_eV_per_angstrom": 0.117, "dopants": {"P": {"effective_coordination_number": 3.95, "oxygen_bond_angstrom": 1.538, "share_of_its_oxygens_on_Si": 0.0, "share_of_its_oxygens_on_Hf": 0.78}, "Y": {"effective_coordination_number": 4.23, "oxygen_bond_angstrom": 2.183, "share_of_its_oxygens_on_Si": 0.33, "share_of_its_oxygens_on_Hf": 0.22}}, "strongest_Bragg_peak_of_the_outermost": {"Hf": 1.0, "Si": 0.55}, "fewest_bonds_to_cut_to_part_the_films": 4, "Si_O_Si_bridges": 47, "oxygens_on_one_Si": 2, "O_O_bonds": 0}, "structure_from_the_learned_potentials": {"cell_angstrom": [10.5, 10.5, 30.0], "elements": "O O Si Si Si Si O Si O O O Si O O O O O O O O Si Si Si Si O O O O O O O Si O O O O O O Si O Si O O O Si Si Si Si O O Si Si Si O O O Si O O O O O O Si Si Si O O O O O O Hf O O O Hf O Hf O O Hf Hf O Hf O O O O Hf O Hf Hf O O O O O O O O O O O O O O O O Hf O O Hf Hf O Hf O O O O Hf Hf Hf O Hf Hf Hf Hf O O O O O O Hf O O O O Hf Hf O O Hf O P O O Y O O P O O P O P O Y O P O O O O O O P O O", "tags": "01000011111001110101001001000010001001101101101111101111101100010011000011211122222122212221112211222121211111121222211212121221121122211211212111111111111111111111111111", "positions_angstrom": [[1.488, 1.186, 6.86], [3.667, 1.497, 9.763], [5.208, 3.607, 6.204], [2.001, 6.512, 8.425], [0.108, 1.765, 7.555], [2.524, 10.424, 6.634], [0.344, 3.789, 10.974], [8.171, 1.01, 11.955], [3.52, 3.261, 11.67], [4.024, 0.576, 12.184], [6.946, 2.112, 11.878], [10.142, 4.735, 7.854], [2.964, 9.984, 8.153], [9.766, 8.731, 10.167], [4.76, 9.627, 10.117], [8.348, 0.611, 13.491], [0.076, 7.246, 5.061], [8.801, 8.217, 12.521], [6.92, 10.474, 6.073], [6.063, 9.311, 12.421], [5.449, 0.636, 6.407], [6.545, 5.991, 6.346], [4.173, 4.724, 11.485], [3.738, 6.014, 6.069], [5.057, 3.62, 7.821], [6.622, 3.736, 9.772], [7.717, 6.801, 5.59], [5.443, 2.107, 5.727], [2.614, 6.814, 5.236], [1.752, 9.341, 5.702], [2.311, 7.124, 9.887], [5.653, 4.68, 8.884], [9.348, 0.839, 7.045], [1.266, 7.563, 7.429], [7.257, 8.004, 10.49], [9.539, 5.99, 7.034], [3.376, 6.123, 7.654], [3.535, 8.434, 12.009], [9.549, 4.732, 10.7], [9.103, 8.836, 6.175], [4.62, 9.606, 11.74], [0.265, 1.76, 9.167], [10.342, 3.314, 7.074], [9.562, 1.693, 11.527], [6.876, 3.614, 11.336], [9.23, 7.217, 5.99], [3.239, 1.711, 11.31], [7.163, 8.087, 12.148], [4.54, 5.176, 9.96], [9.167, 4.495, 9.138], [0.352, 2.174, 10.736], [4.172, 0.146, 9.032], [2.506, 7.295, 11.504], [8.273, 4.357, 11.662], [9.865, 6.254, 10.988], [1.04, 7.79, 12.063], [10.009, 7.777, 11.488], [7.96, 9.428, 8.27], [1.644, 1.501, 11.426], [7.874, 10.488, 10.737], [6.523, 4.466, 5.778], [3.907, 4.44, 5.641], [3.986, 0.092, 5.887], [8.21, 9.179, 9.844], [1.427, 7.761, 5.812], [8.323, 10.082, 6.843], [5.69, 4.425, 12.183], [3.184, 5.877, 12.045], [5.176, 6.732, 5.879], [1.083, 5.178, 8.465], [6.45, 5.825, 7.996], [5.37, 0.556, 8.026], [7.37, 4.454, 20.702], [6.587, 6.869, 12.971], [7.528, 4.254, 23.117], [1.56, 10.291, 17.9], [7.522, 0.91, 20.656], [1.181, 8.3, 20.39], [7.529, 8.035, 24.496], [0.533, 6.788, 22.915], [4.028, 4.26, 23.127], [5.779, 5.37, 23.4], [4.027, 8.038, 24.502], [3.613, 3.342, 20.329], [5.779, 0.126, 23.409], [0.528, 4.259, 23.126], [9.278, 1.489, 24.889], [7.653, 9.433, 19.758], [2.277, 1.494, 24.896], [4.028, 2.79, 24.52], [5.779, 1.491, 24.886], [8.309, 5.97, 17.739], [0.516, 1.678, 20.794], [9.191, 5.375, 21.229], [2.279, 9.186, 24.933], [2.278, 3.938, 24.939], [4.133, 5.553, 19.112], [2.323, 2.639, 17.832], [9.275, 3.934, 24.938], [0.531, 9.513, 23.116], [4.021, 1.541, 22.933], [5.777, 0.22, 21.322], [2.277, 6.744, 24.88], [3.997, 0.589, 19.05], [7.527, 1.536, 22.931], [1.007, 3.48, 20.395], [0.989, 5.832, 18.758], [9.385, 0.442, 21.297], [6.904, 5.405, 19.015], [2.646, 9.33, 19.676], [6.259, 2.659, 20.65], [4.016, 6.789, 22.916], [3.283, 1.068, 17.293], [0.53, 8.036, 24.501], [5.78, 9.182, 24.928], [2.278, 0.132, 23.414], [7.528, 9.509, 23.11], [2.243, 0.529, 21.024], [9.207, 7.354, 19.48], [4.027, 9.513, 23.117], [4.378, 1.691, 20.799], [0.528, 2.789, 24.521], [4.12, 6.49, 20.837], [9.28, 6.739, 24.868], [2.375, 4.211, 19.053], [9.278, 5.37, 23.4], [2.278, 5.376, 23.405], [0.4, 6.485, 20.618], [5.776, 5.459, 21.363], [5.782, 3.936, 24.939], [5.05, 4.292, 15.283], [2.988, 5.166, 17.031], [5.777, 6.742, 24.867], [0.53, 1.541, 22.934], [7.528, 2.787, 24.517], [10.314, 1.773, 18.784], [4.506, 1.814, 15.827], [9.277, 9.179, 24.926], [2.269, 5.746, 21.197], [5.028, 5.416, 17.333], [9.28, 0.126, 23.41], [4.15, 8.369, 20.4], [7.527, 6.782, 22.913], [1.477, 6.401, 16.706], [8.873, 3.819, 18.099], [3.66, 8.234, 16.656], [6.89, 2.629, 15.447], [7.958, 8.057, 17.603], [8.812, 1.528, 15.298], [2.745, 7.61, 15.593], [10.208, 0.11, 16.231], [0.253, 9.683, 17.283], [9.935, 5.578, 16.522], [8.79, 2.798, 20.402], [5.492, 2.975, 15.992], [10.075, 3.305, 15.275], [8.982, 2.51, 18.838], [3.891, 9.719, 16.448], [6.875, 5.238, 14.182], [4.949, 7.41, 16.759], [8.569, 8.638, 18.881], [0.39, 8.248, 16.852], [1.057, 5.387, 14.874], [7.853, 1.496, 18.572], [9.055, 5.287, 14.183], [2.857, 8.006, 17.99], [5.477, 3.364, 17.489], [10.153, 4.824, 15.115], [6.981, 5.703, 16.368], [9.744, 9.659, 18.516]]}, "structure_after_r2SCAN": {"cell_angstrom": [10.5, 10.5, 30.0], "elements": "O O Si Si Si Si O Si O O O Si O O O O O O O O Si Si Si Si O O O O O O O Si O O O O O O Si O Si O O O Si Si Si Si O O Si Si Si O O O Si O O O O O O Si Si Si O O O O O O Hf O O O Hf O Hf O O Hf Hf O Hf O O O O Hf O Hf Hf O O O O O O O O O O O O O O O O Hf O O Hf Hf O Hf O O O O Hf Hf Hf O Hf Hf Hf Hf O O O O O O Hf O O O O Hf Hf O O Hf O P O O Y O O P O O P O P O Y O P O O O O O O P O O", "tags": "01000011111001110101001001000010001001101101101111101111101100010011000011211122222122212221112211222121211111121222211212121221121122211211212111111111111111111111111111", "positions_angstrom": [[1.488, 1.186, 6.86], [3.646, 1.485, 9.766], [5.208, 3.607, 6.204], [2.001, 6.512, 8.425], [0.108, 1.765, 7.555], [2.524, 10.424, 6.634], [0.327, 3.772, 10.985], [8.149, 0.977, 11.921], [3.501, 3.244, 11.662], [4.006, 0.557, 12.19], [6.924, 2.076, 11.843], [10.142, 4.735, 7.854], [2.964, 9.984, 8.153], [9.761, 8.708, 10.163], [4.767, 9.636, 10.12], [8.326, 0.523, 13.436], [0.076, 7.246, 5.061], [8.798, 8.213, 12.514], [6.92, 10.474, 6.073], [6.05, 9.27, 12.422], [5.449, 0.636, 6.407], [6.545, 5.991, 6.346], [4.162, 4.703, 11.479], [3.738, 6.014, 6.069], [5.057, 3.62, 7.821], [6.63, 3.72, 9.742], [7.717, 6.801, 5.59], [5.443, 2.107, 5.727], [2.614, 6.814, 5.236], [1.752, 9.341, 5.702], [2.302, 7.12, 9.886], [5.653, 4.68, 8.884], [9.348, 0.839, 7.045], [1.266, 7.563, 7.429], [7.254, 7.979, 10.483], [9.539, 5.99, 7.034], [3.376, 6.123, 7.654], [3.528, 8.42, 11.99], [9.536, 4.717, 10.707], [9.103, 8.836, 6.175], [4.614, 9.591, 11.74], [0.268, 1.758, 9.165], [10.342, 3.314, 7.074], [9.534, 1.674, 11.498], [6.857, 3.574, 11.304], [9.23, 7.217, 5.99], [3.221, 1.692, 11.314], [7.164, 8.063, 12.141], [4.538, 5.162, 9.959], [9.167, 4.499, 9.139], [0.338, 2.159, 10.738], [4.172, 0.146, 9.032], [2.499, 7.278, 11.503], [8.248, 4.322, 11.654], [9.841, 6.237, 11.006], [1.034, 7.768, 12.063], [10.004, 7.762, 11.49], [7.96, 9.428, 8.27], [1.624, 1.485, 11.438], [7.848, 10.47, 10.699], [6.523, 4.466, 5.778], [3.907, 4.44, 5.641], [3.986, 0.092, 5.887], [8.206, 9.153, 9.835], [1.427, 7.761, 5.812], [8.323, 10.082, 6.843], [5.682, 4.391, 12.15], [3.174, 5.858, 12.033], [5.176, 6.732, 5.879], [1.083, 5.178, 8.465], [6.45, 5.825, 7.996], [5.37, 0.556, 8.026], [7.459, 4.226, 20.594], [6.623, 6.816, 12.942], [7.633, 4.066, 22.972], [1.644, 10.091, 17.669], [7.626, 0.677, 20.489], [1.262, 8.08, 20.198], [7.634, 7.847, 24.351], [0.638, 6.6, 22.77], [4.133, 4.072, 22.982], [5.884, 5.182, 23.256], [4.132, 7.85, 24.357], [3.717, 3.128, 20.211], [5.884, -0.062, 23.264], [0.633, 4.071, 22.982], [9.383, 1.301, 24.744], [7.778, 9.199, 19.605], [2.382, 1.306, 24.751], [4.133, 2.602, 24.375], [5.884, 1.303, 24.742], [8.468, 5.721, 17.618], [0.626, 1.508, 20.659], [9.297, 5.157, 21.081], [2.384, 8.998, 24.788], [2.383, 3.75, 24.795], [4.281, 5.364, 18.993], [2.446, 2.452, 17.682], [9.38, 3.746, 24.793], [0.636, 9.325, 22.972], [4.126, 1.352, 22.788], [5.884, 0.006, 21.171], [2.382, 6.555, 24.735], [4.067, 0.391, 18.863], [7.632, 1.348, 22.786], [1.092, 3.311, 20.223], [1.11, 5.625, 18.599], [9.487, 0.263, 21.152], [7.06, 5.13, 18.875], [2.708, 9.133, 19.49], [6.358, 2.428, 20.492], [4.121, 6.601, 22.771], [3.367, 0.877, 17.103], [0.635, 7.848, 24.356], [5.885, 8.994, 24.783], [2.383, -0.056, 23.269], [7.633, 9.321, 22.965], [2.333, 0.325, 20.866], [9.316, 7.118, 19.322], [4.132, 9.325, 22.972], [4.473, 1.461, 20.63], [0.633, 2.601, 24.376], [4.224, 6.322, 20.702], [9.384, 6.551, 24.724], [2.513, 4.012, 18.917], [9.383, 5.182, 23.256], [2.383, 5.188, 23.26], [0.511, 6.254, 20.46], [5.882, 5.277, 21.216], [5.886, 3.748, 24.794], [5.139, 4.181, 15.151], [3.127, 4.984, 16.917], [5.882, 6.554, 24.722], [0.635, 1.353, 22.789], [7.633, 2.599, 24.372], [10.433, 1.534, 18.649], [4.571, 1.685, 15.638], [9.382, 8.991, 24.781], [2.389, 5.545, 21.05], [5.176, 5.246, 17.218], [9.385, -0.062, 23.265], [4.199, 8.201, 20.255], [7.632, 6.594, 22.768], [1.62, 6.197, 16.546], [9.007, 3.535, 17.854], [3.786, 8.041, 16.479], [6.956, 2.522, 15.256], [8.057, 7.813, 17.451], [8.855, 1.387, 15.243], [2.889, 7.396, 15.415], [10.237, -0.115, 16.06], [0.332, 9.461, 17.082], [10.081, 5.356, 16.38], [8.886, 2.598, 20.211], [5.561, 2.838, 15.819], [10.143, 3.131, 15.064], [9.1, 2.269, 18.667], [4.014, 9.524, 16.26], [7.005, 5.139, 14.076], [5.08, 7.224, 16.606], [8.68, 8.401, 18.714], [0.496, 8.033, 16.638], [1.199, 5.165, 14.72], [7.974, 1.252, 18.395], [9.196, 5.192, 14.049], [2.968, 7.815, 17.808], [5.576, 3.183, 17.325], [10.279, 4.648, 14.953], [7.13, 5.515, 16.257], [9.863, 9.407, 18.348]]}, "notes_on_the_results": {"note": "This is one small cell. Its step scatters from cell to cell by 0.6 to 1.2 V, depending on the layer, so only the mean of many is a prediction. A state's shares are as the DFT code divides it among the atoms, and another division would give other shares. In 26 of the 114 cells in the mean, cutting 3 bonds or fewer would part the two films. The other 88 have a mean shift of −0.44 ± 0.13 V."}, "run_times": ["melt and quench of 2 cells with the learned potential PET-MAD, 64 runs (170 atoms): 2,610 to 5,539 s each on 4 vCPUs (AMD EPYC, Intel Xeon).", "r²SCAN relaxation, 128 runs (170 atoms): 126 to 662 s each on 16 vCPUs (AMD EPYC, Intel Xeon).", "HSE06 single point, 3 runs (170 atoms): 481 to 887 s each on 16 vCPUs (AMD EPYC, Intel Xeon)."]}